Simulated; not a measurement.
{"formula": "LaTaO4", "space_group": "Cmc2_1", "property": "point defect", "of": {"defect": "N on O's site", "site": ["O", "4a", 0, 0.4692, 0.3901]}, "method": {"name": "HSE06 supercell at one k-point, with the atoms relaxed from where r²SCAN left them after a search in PBEsol, and corrected for its size, with r²SCAN's changes of energy in a larger supercell of 120 atoms", "program": "VASP 6.6.1, with our DFT code for the band gap and the permittivities, and pydefect 0.10.1 for the correction", "known_error": "Only two deep acceptors' levels were checked, which were 0.06 and 0.13 eV deeper than measured; those tests had no larger supercell and no relaxation in the hybrid."}, "notes": ["Only the nearest neighbours are listed, so longer bonds may be left out. An element's sites are numbered in the order in which the structure lists them.", "In such a compound of Ta, HSE06's gap may be too wide as well as too narrow, and the levels' depths err with it.", "The remaining notes are on the crystal's structure and ground state.", "In a wide-gap oxide of Ti, V, Nb, Ta, Mo or W, the gap in r²SCAN is typically 0 to 15% below the measured edge of absorption, by our tests."], "caution": "Some of these results are doubtful; see the notes after them.", "values": {"host_band_gap_eV": 4.96, "stable_charges": null, "transition_levels": [{"charges": "+3/+2", "above_valence_band_eV": 1.23, "below_conduction_band_eV": 3.73}, {"charges": "+2/-1", "above_valence_band_eV": null, "below_conduction_band_eV": null}]}, "structure": {"cell": {"a": 3.952, "b": 14.707, "c": 5.649}, "sites": [["La", "4a", 0, 0.1712, 0], ["Ta", "4a", 0, 0.4148, 0.0473], ["O", "4a", 0, 0.0865, 0.5801], ["O", "4a", 0, 0.301, 0.2536], ["O", "4a", 0, 0.3367, 0.7804], ["O", "4a", 0, 0.4692, 0.3901]], "relaxed_in": "r²SCAN", "starting_structure": "a measured one from the Crystallography Open Database"}, "ground_state": {"method": "r²SCAN", "program": "our DFT code", "energy_above_hull_meV_per_atom": 0, "magnetic_order": "none"}, "notes_on_the_results": {"notes": ["The perfect crystal gains by a distortion that a defect or a carrier set off in another calculation, so it is probably unstable at 0 K, and these numbers are for the undistorted form.", "Charges from +3 to −1 were calculated, in a supercell of 60 atoms whose images lie 9.5 Å apart. There, at one mean-value k-point, away from Γ, VASP relaxed 85 defect structures with PBEsol, and then, with r²SCAN, the best at each charge that the defect held. A relaxation stops, often at its first step in the second functional, once it is predicted to gain under 4 meV more in the first or 8 meV in the second, and that gain is counted. One that runs out of steps may have up to 50 meV left. The size correction (after Kumagai and Oba) uses a static permittivity of 27 to 67 by axis. Each of three sites of O had its own search through the charges. The numbers here are for the site O4, on which the defect costs least in r²SCAN, to within 0.05 eV, at a charge of +2. Of the four sites that O has, only three were calculated.", "VASP then relaxed the perfect cell and five of the defect's structures in HSE06, on the same lattice. The perfect cell's atoms moved by up to 0.02 Å, which gained 0.05 eV, and the defect's structures were given the same moves beforehand. The valence-band top is the perfect cell's highest level, moved by r²SCAN's step from its k-point to the true top. The gap of 4.96 eV is HSE06's by our DFT code on r²SCAN's structure, plus the 0.05 eV by which relaxing widened it at the cell's k-point. These values leave out spin–orbit coupling, which narrows the ground state's gap by 0.05 eV.", "The study in r²SCAN has these doubts. The closed shell at a charge of +1 came out unstable beside a stable open one, from whose structure it wasn't started. So a lower form or spin of it may have been missed, and its energy and levels aren't settled. That charge may be the lowest in mid-gap, so the energy there isn't settled. The hybrid started only from its structures, so a level beside a charge of +1 isn't settled here either.", "With r²SCAN, VASP also relaxed the states that are stable or nearly so in a larger supercell, of 120 atoms whose images lie 12.3 Å apart, and corrected them likewise. That changed their energies by −0.39 eV at +3, −0.20 eV at +2, −0.02 eV at +1, 0.00 eV at 0 and −0.02 eV at −1. HSE06 wasn't run in that cell, and its energies at those charges are given the same changes. A still larger cell might move a level by up to as much again, either way.", "As the Fermi level rises through the gap, the defect's charge seems to go from +3 to +2, then −1. (+3/+2) lies 1.23 eV above the valence-band top and 3.73 eV below the conduction-band bottom. (+2/−1) isn't settled, and came out 2.25 eV above the valence-band top and 2.71 eV below the conduction-band bottom. It takes more than one electron at once (negative U), and there the charge +1 lies 0.25 eV higher and 0 lies 0.51 eV higher.", "Counting from the valence-band top, the study from r²SCAN's energies, in HSE06's gap of 4.91 eV on r²SCAN's structure, has (+3/+2) at 1.23 eV; (+2/−1) at 2.19 eV. Not all of that study's levels are settled.", "At a charge of −1, it has 2 Ta at 1.88 to 2.01 Å, where O had 2 Ta at 1.92 to 2.09 Å. At a charge of +2, with one unpaired electron and 84% of the atoms' spin on one N and one O, it has 1 O at 1.34 Å and 2 Ta at 2.04 to 2.18 Å, where O had 2 Ta at 1.92 to 2.09 Å, and lies 0.9 Å off the site, and one O atom has moved 1.3 Å towards the defect's site. At a charge of +3, it has 1 O at 1.24 Å and 2 Ta at 2.11 to 2.24 Å, where O had 2 Ta at 1.92 to 2.09 Å, and lies 0.9 Å off the site, and 2 O atoms have moved 0.9 to 1.2 Å towards the defect's site.", "The defect's own relaxation in HSE06 gained 0.03 eV at +3, 0.02 eV at +2, 0.02 eV at +1, 0.02 eV at 0 and 0.01 eV at −1.", "At a charge of +3 at least one starting structure didn't settle, or rearranged the whole cell, and is left out.", "The levels on the other sites are only for information, and are from r²SCAN's energies in the first supercell, counted from HSE06's valence-band top. On O1 it costs 0.26 eV less in mid-gap, and has (+3/+2) at 1.24 eV; (+2/−1) at 1.88 eV. On O3 it costs 0.10 eV more in mid-gap, and has (+3/+2) at 1.50 eV; (+2/−1) at 2.14 eV.", "Another form of this crystal is 5 meV per atom lower, so this one may be unstable to a distortion that this supercell can't hold."]}, "run_times": {"this_property": ["Our DFT code, HSE06 single point with band energies (12 atoms, 36 k-points, bands at 6 k-points): 65 s on 16 vCPUs (AMD EPYC).", "Our DFT code, r²SCAN single point with band energies (12 atoms, 135 k-points, bands at 4 k-points): 10 s on 4 vCPUs (AMD EPYC).", "Our DFT code, r²SCAN DFPT Γ-point phonons, permittivity and Born charges with their ground state (12 atoms, 48 k-points, further k-points of its own for the field's response): 23 s on 16 vCPUs (AMD EPYC).", "pydefect, finite-size charge corrections, 95 runs: 2 to 4 s each on 4 vCPUs (AMD EPYC), summing to 4.2 min.", "Its runs, timed or not, include those on the perfect crystal, and the semilocal search for the defect's structures."]}}